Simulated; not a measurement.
{"formula": "CaYAgZn", "space_group": "P4mm", "property": "relaxed structure and formation energy", "method": {"name": "r²SCAN", "program": "dft", "known_error": "On alloys and other crystals with few anions or none in our tests, it missed measured formation enthalpies by 0.05 eV per atom and volumes by 1.5% on average. Its competing phases and elements may have used any of our builds. Put on one zero, their energies agreed within 0.13 meV per atom in nine of ten, but about one magnetic run in fifty ended in another state."}, "notes": ["A learned potential took the relaxation's first steps, and DFT finished it. No distortion of lower symmetry was looked for, except any that an order of spins or orbitals brings, so the crystal may be unstable against one.", "The hull is built from a list of measured and predicted phases of these elements, in the same method. Most of those were relaxed by a learned potential and then loosely by DFT, which in a few left the potential's cell as it was.", "In our tests the cohesive energies of 22 transition metals missed by 0.4 eV per atom on average, and a compound carries its elements' errors in proportion.", "The states at the Fermi level are averaged over about 0.1 eV.", "Our list of phases has no other structure of this formula, so none was compared."], "structure": {"cell": {"a": 3.622, "c": 7.307}, "sites": [["Ca", "1a", 0, 0, 0], ["Y", "1a", 0, 0, 0.4904], ["Ag", "1b", 0.5, 0.5, 0.7266], ["Zn", "1b", 0.5, 0.5, 0.2664]], "relaxed_in": "r²SCAN", "before_relaxation": {"source": "a calculated one from the Alexandria database", "space_group": "P4mm", "cell": {"a": 3.66, "c": 7.27}, "sites": [["Ca", "1a", 0, 0, 0], ["Y", "1a", 0, 0, 0.4875], ["Ag", "1b", 0.5, 0.5, 0.7278], ["Zn", "1b", 0.5, 0.5, 0.2637]]}}, "values": {"formation_energy_eV_per_atom": -0.312, "energy_above_hull_meV_per_atom": 35, "cohesive_energy_eV_per_atom": 2.95, "band_gap_eV": 0.0, "states_at_fermi_level_per_eV_per_atom": 0.61, "unenhanced_sommerfeld_coefficient_mJ_per_K2_per_mol_of_atoms": 1.45, "density_g_per_cm3": 5.24, "volume_Å3_per_atom": 23.97, "magnetic_order": "none", "dimensions_of_bonding": 3, "is_polar": true, "nearest_neighbours_Å": {"Y–Zn": 3.04, "Y–Ag": 3.09, "Ca–Zn": 3.22}, "neighbours": {"Ca": "4 Zn at 3.22 Å, 4 Ag at 3.25 Å, 2 Y at 3.58 and 3.72 Å and 4 Ca at 3.62 Å", "Y": "4 Zn at 3.04 Å, 4 Ag at 3.09 Å, 2 Ca at 3.58 and 3.72 Å and 4 Y at 3.62 Å", "Ag": "4 Y at 3.09 Å, 4 Ca at 3.25 Å, 1 Zn at 3.36 Å and 4 Ag at 3.62 Å", "Zn": "4 Y at 3.04 Å, 4 Ca at 3.22 Å and 1 Ag at 3.36 Å"}, "shortest_distances_of_other_pairs_Å": {"Zn–Zn": 3.62}, "lowest_mixture_of_other_formulas": [{"formula": "CaAg", "space_group": "Pnma", "share_of_atoms": 0.5, "formation_energy_eV_per_atom": -0.308, "structure_is_by_analogy": true}, {"formula": "YZn", "space_group": "Pm-3m", "share_of_atoms": 0.5, "formation_energy_eV_per_atom": -0.386}], "energy_above_that_mixture_meV_per_atom": 35}, "notes_on_the_results": {"notes": ["The formation energy is relative to fcc Ca, hcp Y (ferromagnetic in r²SCAN, unlike the real metal; the moments lower that metal by about 40 meV per Y atom), fcc Ag and hcp Zn.", "The CaAg in the mixture lies 2 meV per atom below a measured form, which is in space group Cmcm (COD 1509163).", "No lower state came from starting with parallel or opposed spins."]}, "run_times": {"relaxation_and_ground_state": ["The learned potential PET-MAD, first guess at the structure, which DFT may not use (4 atoms): 10 s on 4 vCPUs (Intel Xeon).", "r²SCAN single point, 11 runs: from 6 s (4 atoms, 392 k-points, light settings) to 29 s (8 atoms, 192 k-points, spin-polarised, light settings) on 4 vCPUs (AMD EPYC), summing to 2.5 min.", "r²SCAN relaxation (4 atoms, 384 k-points, 5 steps): 17 s on 4 vCPUs (AMD EPYC).", "r²SCAN relaxation (4 atoms, 2,250 k-points, 6 steps): 16 s on 16 vCPUs (AMD EPYC).", "r²SCAN single point with band energies (4 atoms, 486 k-points, bands at 214 k-points): 22 s on 4 vCPUs (AMD EPYC).", "Together these used 17 vCPU-minutes."]}}